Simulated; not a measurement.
{"material": "anatase TiO₂ with 2 V for Ti and 2 N for O in 8 formula units, in the lowest arrangement found, stress-free", "wanted": "its permittivity, soft modes and gap, as a capacitor's dielectric", "series": ["anatase TiO₂ with 2 M for Ti and 2 N for O in 8 formula units, in the lowest arrangement found, stress-free: M changes", "anatase TiO₂ with n times 1 V for Ti and 1 N for O, in the lowest arrangement found, stress-free: the share changes"], "method": "Plane-wave PAW DFT in VASP 6.6.1 (a patched build, r10), at 0 K and without spin, in a neutral periodic cell, Ti₆V₂O₁₄N₂. It has a cutoff of 600 eV, mostly the GW potentials, a correction for Pulay stress, and 8 k-points, moved a quarter of a step off Γ. The learned potential PET-MAD relaxed all 90 distinct arrangements of the added and missing atoms. It then searched for distortions from 222 shaken starts, and PBEsol relaxed its lowest 3 minima and went on from the lowest. The arrangements had two searches, of which the second and longer favoured symmetric ones, and replaced the first only if PBEsol put it 3 meV per formula unit lower. As the cell repeats, its added V atoms form endless sheets of sites under 4 Å apart. Each functional relaxed the atoms and the lattice itself, and went on downhill wherever a vibration at Γ was unstable, alone or with a strain, whose stiffness was taken from the learned potential. So only distortions with this cell's period were tried. Force constants are by central differences: along all 69 directions in PBEsol, and along the soft and polar ones (11 in r²SCAN+rVV10 and 14 in the LDA) in the others, with PBEsol's between the rest. Optical permittivities and Born charges are by perturbation theory, which VASP doesn't have for meta-GGAs. So each permittivity that is labelled r²SCAN+rVV10 has that functional's structure and forces, but PBEsol's optical part and Born charges on that structure. For fields of 1 MV/cm, the atoms are relaxed at fixed strain under the field's forces on their zero-field Born charges, with the symmetry that the field leaves. Gaps are on a finer mesh through Γ. A hybrid's is for the r²SCAN+rVV10 structure, as PBEsol's gap there plus the hybrid's change from it on a coarse mesh. The dielectric-dependent hybrid is PBE0 with its share of exact exchange set to 1 over PBEsol's mean optical permittivity there.", "definitions": "Permittivities are relative and at fixed strain, for one domain with classical ions at 0 K, and have no part from moving walls, hopping defects or carriers. a, b and c are the conventional axes of the ideal anatase structure, as this cell deforms them. Where it shears them, values along a, b and c are along the three perpendicular directions that lie nearest to them. A mean is a third of the trace. A numerical range is for every force constant being 0.1 eV/Å² stiffer or softer, and a permittivity is given as over a value where a direction that carries a dipole is too flat to resolve. The permittivity between two fields is the change in electric displacement over the change in field, each applied to the relaxed cell. An axis's soft mode is the lowest transverse vibration that gives at least a tenth of the ions' permittivity along it, or else the one that gives most. Where several give about a tenth, a slight change in the forces can change which that is. A negative frequency is an imaginary one. A polar distortion is one that allows a polarisation which the ions on their ideal sites wouldn't, and may be only a dopant's off-centring. Shifts are from the nearest ideal sites, less the anions' mean shift. Their polarisation has no part from the electrons, and includes that of the atoms that move around a dopant or vacancy, which isn't ferroelectricity. Space groups hold within 0.012 Å, and coordinations are Hoppe's effective ones. A cell's framework is the bonds of the cations on Ti's sites, up to 1.3 times each one's mean length. The cell counts as its phase while it keeps most of the ideal framework's bonds, gains few others, and keeps roughly its shape, so it may be tilted, distorted, or rebuilt around a dopant.", "known_errors": ["Against measurements, where the first method is judged by marks that were set beforehand. In these checks alone, a cell with any polar distortion counts as having a 1/ε of 0, since none of the measured crystals is ferroelectric.", "1/ε of rutile, anatase, SnO₂ and GeO₂ at room temperature, in r²SCAN+rVV10, PBEsol and the LDA: 7 values are off by a mean 27%, 31% and 21%, or with signs −23%, −31% and −19% (mark 20%). That misses.", "1/ε of rutile, titanates and BaZrO₃ under 50 K, in r²SCAN+rVV10, PBEsol and the LDA: 6 values are off by a mean 32%, 49% and 31%, or with signs −27%, −49% and −2.7% (mark 20%). That misses.", "1/ε between undoped oxides or their axes, in r²SCAN+rVV10, PBEsol and the LDA: 20 changes are off by 23%, 24% and 26% of their mean size (mark 50%); the sign is right in 20, 20 and 20 of 20 (mark 80%). That passes. Scored again afterwards, with each polar cell's own permittivity: 20 changes are off by 24%, 26% and 26% of their mean size; the sign is right in 20, 19 and 20 of 20.", "1/ε with doping or alloying, in rutile, perovskites and MgO, where Al in rutile has only a sign, in r²SCAN+rVV10, PBEsol and the LDA: 7 changes are off by 132%, 122% and 136% of their mean size (mark 50%); the sign is right in 8, 5 and 7 of 10 (mark 80%). That misses. Scored again afterwards, with each polar cell's own permittivity: 7 changes are off by 62%, 72% and 63% of their mean size; the sign is right in 8, 6 and 7 of 10.", "SrTiO₃'s permittivity between ±1 MV/cm at room temperature, from a fit that is probably extrapolated, and which of two directions in rutile a field lowers more, in r²SCAN+rVV10, PBEsol and the LDA: 1 value is off by 39%, 54% and 17%, or with signs 39%, 54% and 17% (mark 30%); the sign is right in 1, 1 and 1 of 1 (mark 100%). That misses.", "Undoped oxides' soft modes at room temperature, in r²SCAN+rVV10, PBEsol and the LDA: 11 values are off by a mean 17%, 27% and 15%, or with signs −14%, −27% and −9% (mark 15%). That misses.", "Undoped oxides' lattice constants at room temperature, in r²SCAN+rVV10, PBEsol and the LDA: 12 values are off by a mean 0.2%, 0.3% and 1.2%, or with signs −0.2%, −0.3% and −1.2% (mark 0.5%). That passes.", "Undoped oxides' optical permittivity, which for the first method is PBEsol's on its structure, in r²SCAN+rVV10, PBEsol and the LDA: 7 values are off by a mean 15%, 16% and 15%, or with signs 15%, 16% and 15% (mark 10%). That misses.", "Undoped oxides' gaps, mostly optical ones, in HSE06, the dielectric-dependent hybrid, r²SCAN+rVV10, PBEsol and the LDA: 18 values are off by a mean 8%, 6%, 29%, 42% and 40%, or with signs −2.6%, 3.0%, −29%, −42% and −40% (mark 10%); 11 changes are off by 38%, 20%, 38%, 48% and 43% of their mean size (mark 50%); the sign is right in 10, 11, 10, 9 and 10 of 11 (mark 80%). That passes.", "A ferroelectric cell's permittivity is that of one frozen domain. So a dopant or strain that makes it more polar can lower it here, and yet raise it at room temperature, by bringing the Curie point nearer. No such permittivity has a check against measurements.", "A finer k-mesh moved a soft mode's force constant by up to 0.1 eV/Å² in rutile, anatase and SrTiO₃, which is about 3% of a permittivity of 100, and 30% of one of 1,000. Equivalent axes can differ by as much. Four cases were repeated whole on finer meshes, which moved their gaps by under 1%.", "In the first 63 repeats in Quantum ESPRESSO, with other potentials, PBEsol's 1/ε differed by a median 3%. Soft crystals differed more: KTaO₃'s permittivity was about 330 here and 2,500 there, and BaO's 109 and 75.", "A doped cell is one arrangement, and not an average over them. So the arrangement, and the cell's shape, can decide the sign of a change, and of a trend with the share.", "The learned potential slightly favours polar forms. Of the first 135 cells that were searched again from another seed, two ended lower, by 1 and 4 meV per formula unit. "], "doubts": ["Some of these results are doubtful; see the notes after them."], "static_permittivity_along_a_b_c": {"r²SCAN+rVV10": [45.6, 45.6, 30.2], "PBEsol": [49.6, 49.6, 31.5], "LDA": [43.3, 43.3, 30.6]}, "mean_static_permittivity": {"r²SCAN+rVV10": 40.5, "PBEsol": 43.6, "LDA": 39.0}, "principal_static_permittivities": {"r²SCAN+rVV10": [26.3, 44.6, 50.5], "PBEsol": [27.7, 48.6, 54.4], "LDA": [26.8, 42.0, 48.2]}, "optical_permittivity_along_a_b_c": {"PBEsol on the r²SCAN+rVV10 structure": [7.42, 7.42, 6.87], "PBEsol": [7.46, 7.46, 6.88], "LDA": [7.65, 7.65, 6.97]}, "along b (the most polarisable axis in PBEsol)": {"static_permittivity's_numerical_range": {"r²SCAN+rVV10": [45.0, 46.3], "PBEsol": [48.8, 50.5], "LDA": [42.7, 43.8]}, "permittivity_between_fields_of_±1_MV_per_cm": {"r²SCAN+rVV10": 45.5, "PBEsol": 49.0, "LDA": 43.0}, "polarisation_gained_in_each_field_uC_per_cm2": {"r²SCAN+rVV10": [3.88, 4.0], "PBEsol": [4.19, 4.31], "LDA": [3.69, 3.76]}, "energy_stored_in_each_field_J_per_cm3": {"r²SCAN+rVV10": [1.93, 2.01], "PBEsol": [2.07, 2.15], "LDA": [1.83, 1.88]}}, "soft_mode_along_a_b_c_per_cm": {"r²SCAN+rVV10": [246, 246, 287], "PBEsol": [236, 236, 277], "LDA": [264, 264, 292]}, "its_share_of_the_ions'_permittivity": {"r²SCAN+rVV10": [0.11, 0.11, 0.44], "PBEsol": [0.1, 0.1, 0.44], "LDA": [0.13, 0.13, 0.44]}, "the_cell's_lowest_and_highest_optical_vibration_per_cm": {"PBEsol": [77, 1007]}, "gap_eV": {"r²SCAN+rVV10": 1.51, "PBEsol": 1.17, "LDA": 1.1, "HSE06": 2.47, "dielectric-dependent hybrid": 2.32}, "dielectric-dependent_hybrid's_share_of_exact_exchange": 0.138, "space_group": {"r²SCAN+rVV10": "P2_1, with a polar distortion", "PBEsol": "P2_1, with a polar distortion", "LDA": "P2_1, with a polar distortion"}, "a_b_c_A": {"r²SCAN+rVV10": [3.794, 3.794, 9.343], "PBEsol": [3.792, 3.792, 9.359], "LDA": [3.759, 3.759, 9.27]}, "angles_deg": {"r²SCAN+rVV10": [90.3, 89.7, 89.9], "PBEsol": [90.2, 89.8, 89.9], "LDA": [90.3, 89.7, 89.9]}, "volume_per_formula_unit_A3": {"r²SCAN+rVV10": 33.63, "PBEsol": 33.64, "LDA": 32.74}, "mean_polar_shift_of_Ti_along_a_b_c_A": {"r²SCAN+rVV10": [0.022, 0.022, 0.0], "PBEsol": [0.022, 0.022, 0.0], "LDA": [0.019, 0.019, 0.0]}, "polarisation_of_the_ions'_shifts_by_formal_charges_uC_per_cm2": {"r²SCAN+rVV10": 11.0, "PBEsol": 10.7, "LDA": 10.9}, "what_explains_them_in_r²SCAN+rVV10": {"by_element": {"Ti": {"mean_bond_A": 1.944, "shortest_bond_A": 1.878, "coordination": 5.8, "largest_shift_A": 0.12, "mean_PBEsol_born_charge_along_a_b_c_e": [6.31, 6.31, 6.03]}, "V": {"mean_bond_A": 1.814, "shortest_bond_A": 1.657, "coordination": 4.3, "largest_shift_A": 0.31, "mean_PBEsol_born_charge_along_a_b_c_e": [5.3, 5.3, 4.53]}, "O": {"largest_shift_A": 0.07, "mean_PBEsol_born_charge_along_a_b_c_e": [-3.06, -3.06, -2.95]}, "N": {"largest_shift_A": 0.21, "mean_PBEsol_born_charge_along_a_b_c_e": [-2.77, -2.77, -1.96]}}, "framework's_bonds": {"ideal": 48, "lost": 0, "new": 0}, "valence_edge": {"over_the_mean_potential_at_the_oxygen_cores_eV": 123.43, "elements'_shares": {"N": 0.41, "O": 0.35, "V": 0.18, "Ti": 0.06}}, "conduction_edge": {"over_the_mean_potential_at_the_oxygen_cores_eV": 124.93, "elements'_shares": {"Ti": 0.72, "V": 0.19, "O": 0.06}}}, "changes": {"from": "anatase TiO₂, stress-free", "1000 over the mean static permittivity": {"r²SCAN+rVV10": 3.7, "PBEsol": 3.6, "LDA": 3.2, "methods_agree_on_the_sign": "yes"}, "the permittivity between fields of ±1 MV/cm along the most polarisable axis": {"r²SCAN+rVV10": -11.8, "PBEsol": -13.6, "LDA": -10.1, "methods_agree_on_the_sign": "yes"}, "the gap, in eV": {"r²SCAN+rVV10": -1.04, "PBEsol": -0.97, "LDA": -1.01, "HSE06": -1.22, "dielectric-dependent hybrid": -1.18, "methods_agree_on_the_sign": "yes"}}, "r²SCAN+rVV10_structure": {"cell_A": [[3.798, 3.798, 0.0], [3.79, -3.79, 0.017], [-0.021, 0.021, -9.343]], "fractional_positions": {"Ti": "0.0049 0.5072 0.5002; 0.5049 0.9928 0.4998; 0.2539 0.2404 0.2523; 0.2669 0.7481 0.7599; 0.7539 0.2596 0.7477; 0.7669 0.7519 0.2401", "V": "0.9516 0.0224 0.9916; 0.4516 0.4776 0.0084", "O": "0.0010 0.4973 0.2893; 0.0077 0.5019 0.7124; 0.9950 0.0003 0.7977; 0.5077 0.9981 0.2876; 0.2561 0.2501 0.4579; 0.5010 0.0027 0.7107; 0.0074 0.0015 0.2058; 0.2552 0.7501 0.5401; 0.2634 0.7512 0.9609; 0.5074 0.4985 0.7942; 0.7561 0.2499 0.5421; 0.7634 0.7488 0.0391; 0.7552 0.7499 0.4599; 0.4950 0.4997 0.2023", "N": "0.2369 0.2572 0.0223; 0.7369 0.2428 0.9777"}}, "notes_on_the_results": {"doubts": ["In r²SCAN+rVV10, PBEsol and the LDA the cell is polar, so its permittivity may be a frozen ferroelectric's, and far from that at room temperature."]}, "run_times": ["a search with the learned potential PET-MAD (24 atoms): 127 s on 16 vCPUs (AMD EPYC).", "a search with the learned potential PET-MAD (24 atoms): 119 s on 32 vCPUs (Intel Xeon).", "PBEsol relaxation in VASP, 4 runs (24 atoms): 138 to 376 s each on 16 vCPUs (AMD EPYC, Intel Xeon).", "PBEsol forces on displaced atoms in VASP, 3 runs (24 atoms): 1,365 to 1,397 s each on 16 vCPUs (AMD EPYC).", "r²SCAN+rVV10 relaxation in VASP (24 atoms): 1,065 s on 16 vCPUs (Intel Xeon).", "PBEsol permittivity and Born charges by perturbation theory in VASP, 2 runs (24 atoms): 835 to 1,111 s each on 16 vCPUs (Intel Xeon).", "r²SCAN+rVV10 forces on displaced atoms in VASP, 2 runs (24 atoms): 857 to 880 s each on 16 vCPUs (AMD EPYC, Intel Xeon).", "r²SCAN+rVV10 relaxation under constant forces in VASP, 2 runs (24 atoms): 970 to 1,244 s each on 16 vCPUs (AMD EPYC).", "r²SCAN+rVV10 levels on a fine mesh in VASP (24 atoms): 662 s on 16 vCPUs (AMD EPYC).", "PBEsol relaxation under constant forces in VASP, 2 runs (24 atoms): 164 to 171 s each on 16 vCPUs (AMD EPYC).", "PBEsol levels on a fine mesh in VASP, 2 runs (24 atoms): 282 to 352 s each on 16 vCPUs (AMD EPYC).", "LDA relaxation in VASP (24 atoms): 220 s on 16 vCPUs (AMD EPYC).", "LDA forces on displaced atoms in VASP, 3 runs (24 atoms): 112 to 666 s each on 16 vCPUs (AMD EPYC).", "LDA permittivity and Born charges by perturbation theory in VASP (24 atoms): 2,504 s on 16 vCPUs (Intel Xeon).", "LDA relaxation under constant forces in VASP, 2 runs (24 atoms): 158 to 192 s each on 16 vCPUs (AMD EPYC).", "LDA levels on a fine mesh in VASP (24 atoms): 418 s on 16 vCPUs (AMD EPYC).", "HSE06 single point in VASP (24 atoms): 718 s on 32 vCPUs (AMD EPYC).", "dielectric-dependent hybrid single point in VASP (24 atoms): 690 s on 32 vCPUs (AMD EPYC)."]}